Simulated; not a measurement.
{"formula": "SrGa2O4", "space_group": "P2_1/c", "property": "point defect", "of": {"defect": "Sr vacancy", "site": ["Sr", "4e", 0.4639, 0.7374, 0.151]}, "method": {"name": "r²SCAN supercell at one k-point, searched from several starting structures in PBEsol, corrected for its size, and set against HSE06's band edges", "program": "VASP 6.6.1, with our DFT code for the band edges and the permittivity, and pydefect 0.10.1 for the correction", "known_error": "This sort of defect wasn't checked systematically, but donors' levels deeper than 0.1 eV were 0.4 eV from measured ones on average, and anion vacancies' 0.6 eV; formation energies were 0.5 eV off for Schottky and Frenkel pairs, nearly all in halides, and a like calculation of neutral oxygen vacancies was 0.8 eV off."}, "notes": ["Each charge's spin was chosen at a k-point that splits degenerate levels, and in PBEsol unless another came close there, so a higher one may be the true one. Only the nearest neighbours are listed, so longer bonds may be left out.", "The remaining notes are on the crystal's structure and ground state.", "The gap in r²SCAN is typically 20 to 30% too narrow, by our tests."], "caution": "Some of these results are doubtful; see the notes after them.", "structure": {"cell": {"a": 8.387, "b": 8.99, "c": 10.687, "beta": 93.98}, "sites": [["Sr", "4e", 0.0041, 0.2119, 0.3692], ["Sr", "4e", 0.4639, 0.7374, 0.151], ["Ga", "4e", 0.1777, 0.0559, 0.1402], ["Ga", "4e", 0.2201, 0.5645, 0.3697], ["Ga", "4e", 0.2945, 0.1078, 0.6206], ["Ga", "4e", 0.3043, 0.5948, 0.8901], ["O", "4e", 0.0212, 0.0114, 0.8203], ["O", "4e", 0.1524, 0.2439, 0.076], ["O", "4e", 0.2173, 0.5647, 0.0419], ["O", "4e", 0.2261, 0.7495, 0.2926], ["O", "4e", 0.2594, 0.5859, 0.5395], ["O", "4e", 0.2829, 0.0792, 0.2983], ["O", "4e", 0.3516, 0.0585, 0.7859], ["O", "4e", 0.4903, 0.161, 0.5669]], "relaxed_in": "r²SCAN", "starting_structure": "a calculated one from the Materials Project"}, "values": {"stable_charges": null, "transition_levels": null, "formation_energy_with_fermi_level_at_valence_band_top_eV": null, "formation_energy_with_fermi_level_in_mid_gap_eV": null}, "ground_state": {"method": "r²SCAN", "program": "our DFT code", "energy_above_hull_meV_per_atom": 0, "magnetic_order": "none"}, "notes_on_the_results": {"notes": ["Charges from +4 to −2 were calculated, in a supercell of 112 atoms whose images lie 12.3 Å apart. There, at one mean-value k-point, away from Γ, VASP relaxed 66 defect structures with PBEsol, and then, with r²SCAN, the best at each charge that the defect held. A relaxation stops, often at its first step in the second functional, once it is predicted to gain under 4 meV more in the first or 8 meV in the second, and that gain is counted. One that runs out of steps may have up to 50 meV left. The size correction (after Kumagai and Oba) uses a static permittivity of 8.4 to 11.0 by axis. Of two sites it is on the one that is lowest at a charge of −2, by 0.05 eV in PBEsol. Its other charges were started only there, and on another site its levels may differ.", "The band edges are HSE06's, by our DFT code, 4.9 eV apart. Aligned by the mean electrostatic potential, HSE06's valence-band top lies 0.77 eV below r²SCAN's, and its conduction-band bottom 0.33 eV above r²SCAN's, whose gap is 3.83 eV with the supercell's settings. Unless it is said below, a deep level stays put while those edges move, so its depth changes by that edge's shift.", "The defect's levels aren't settled, since at a charge of +4 the whole cell rearranged. Started from the same rearrangement, the perfect supercell gains nothing that matters in PBEsol, so the rearrangement is the defect's own, and reaches too far for this cell.", "The study goes on without counting those runs of the defect, so none of the numbers below is settled. As the Fermi level rises through the gap, the defect's charge goes from +4 to +1, then −1, then −2. (+4/+1) lies 0.69 eV above the valence-band top and 4.24 eV below the conduction-band bottom. It takes more than one electron at once (negative U), and there the charge +3 lies 0.15 eV higher and +2 lies 0.21 eV higher. (+1/−1) lies 1.48 eV above the valence-band top and 3.45 eV below the conduction-band bottom. It takes more than one electron at once (negative U), and there the charge 0 lies 0.61 eV higher. (−1/−2) lies 1.71 eV above the valence-band top and 3.23 eV below the conduction-band bottom. But one of the defect's orbitals is on the border between those that move with their band edge and those that don't, which leaves its level (+4/+1) unsettled.", "At a charge of −2, its 6 nearest O (at first 2.46 to 2.78 Å away) move by 0.1 to 0.3 Å outwards. At a charge of −1, with one unpaired electron and 90% of the atoms' spin on two O, its 6 nearest O (at first 2.46 to 2.78 Å away) move by up to 0.4 Å outwards. At a charge of +1, with one unpaired electron and 92% of the atoms' spin on two O, one O atom nearby moves 3.8 Å, into the empty site, and then has 1 O at 1.35 Å. At a charge of +4, with two unpaired electrons and 53% of the atoms' spin on three O, one O atom nearby moves 1.0 Å towards the site, and then has 1 O at 1.49 Å, while 9 other O atoms move 0.5 to 0.9 Å, and 4 atoms have between them formed 2 O–O bonds of 1.50 Å.", "Formation energy, not settled: 3.02 eV with the Fermi level in mid-gap (1.21 eV at the valence-band top and −1.91 eV at the conduction-band bottom), under the conditions of growth that favour the defect most, with a chemical potential, counted from the element at 0 K, of −5.66 eV for Sr, in equilibrium with O₂ gas at 1000 K and 1 bar and solid SrGa₁₂O₁₉ from the Materials Project. Under the conditions that favour it least, it costs 2.97 eV more. Where the energy is below zero, the defect would form until it had moved the Fermi level.", "At a charge of −1 the defect can capture an electron from the conduction-band bottom, which frees 3.23 eV. Its luminescence isn't settled, since its levels aren't, so these numbers are only for information. The atoms then move, by 5.4 amu^½ Å in mass-weighted distance, and give 1.88 eV to phonons, so the emission peaks at 1.35 eV. Of that relaxation, 0.34 eV is the correction for the cell's size, mostly for the ions' polarisation beyond it. The motion and its forces are only those within the cell. By the forces that set off that motion, the phonons' mean energy is 49 meV, and so the Huang–Rhys factor is 38. That makes the band 0.72 eV wide at half its height in the cold, and 0.83 eV at 300 K. The two states' parabolas cross 0.24 eV up, which is the classical barrier to capture without light. Any error in HSE06's gap passes into these energies.", "At a charge of +4 at least one starting structure didn't settle, or rearranged the whole cell, and is left out. At a charge of 0 or above, the vacancy's holes can bond the anions around it in many ways. So further starting structures brought those anions together, or moved one towards the empty site. The most promising new structures, if any, were also relaxed in r²SCAN, and count where it finds them clearly lower. A still lower one isn't ruled out.", "These further numbers aren't settled. Another state at a charge of +4 isn't counted, since the whole cell rearranged. If it is counted, then by r²SCAN's own states, at +4, +3, +2, +1, 0, −1 and −2, (+4/+1) lies 0.75 eV above the valence-band top."]}, "run_times": {"this_property": ["Our DFT code, r²SCAN single point (56 atoms, 12 k-points): 14 s on 16 vCPUs (AMD EPYC).", "Our DFT code, HSE06 single point (56 atoms, 8 k-points): 3.0 min on 32 vCPUs (AMD EPYC).", "Our DFT code, r²SCAN single point with band energies (56 atoms, 30 k-points, bands at 4 k-points): 21 s on 16 vCPUs (AMD EPYC).", "Our DFT code, r²SCAN DFPT Γ-point phonons, permittivity and Born charges with their ground state (56 atoms, 12 k-points, further k-points of its own for the field's response): 7.0 min on 16 vCPUs (AMD EPYC).", "pydefect, finite-size charge corrections, 63 runs: 2 to 4 s each on 4 vCPUs, summing to 2.6 min.", "Its runs, timed or not, include those on the perfect crystal, and any on an element, but not those behind its hull of competing phases."]}}